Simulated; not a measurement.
{"series": "The cleavage of hcp crystals on (1 0 -1 4)", "what_changes": "the crystal", "about": "These values are gathered from the members' own records, and the series may have further members that aren't given here. A pair of members is compared in the methods that have both. The methods disagree on it if two put it in opposite orders, each by more than any stated margin, and it's otherwise too close to tell if one is within that margin. Signs are counted likewise. A percentage is null where the mean size is within the margin. Agreement between methods doesn't show that they're right.", "quantities": [{"quantity": "the lowest relaxed work of separation, in J/m²", "methods_and_checks": [{"for": ["Co"], "about": "The work of separation is the energy to part the crystal at a cut, per unit area, and so is the sum of the two new faces' energies. The rigid one moves the two sides apart with no atom relaxed, and the traction is its slope with the opening. PBEsol relaxed a member in VASP 6.6.1 (a patched build), and any other functional is a single point on its structures, strained to its own lattice but for HSE06 and r²SCAN+rVV10. The main method missed its check against published measurements, most of them taken from abstracts or at second hand: Griffith's toughness was off by 64% (1.3 MPa√m) at the median of 12 measured planes of metallic crystals, and too low in 9, as plastic flow adds to the real one, and the order was right in 60% of the pairs whose measurements differ by over 30%. The plane of lowest toughness was one that is seen to cleave most readily in 36 of 47 crystals."}, {"for": ["Ru"], "about": "The work of separation is the energy to part the crystal at a cut, per unit area, and so is the sum of the two new faces' energies. The rigid one moves the two sides apart with no atom relaxed, and the traction is its slope with the opening. r²SCAN relaxed a member in VASP 6.6.1 (a patched build), and any other functional is a single point on its structures, strained to its own lattice but for HSE06 and r²SCAN+rVV10. The main method missed its check against published measurements, most of them taken from abstracts or at second hand: Griffith's toughness was off by 64% (1.3 MPa√m) at the median of 12 measured planes of metallic crystals, and too low in 9, as plastic flow adds to the real one, and the order was right in 60% of the pairs whose measurements differ by over 30%. The plane of lowest toughness was one that is seen to cleave most readily in 36 of 47 crystals."}], "members": [{"member": "Co", "note": "No wider cell was searched.", "PBEsol": 5.92, "r2SCAN": 5.18, "RPBE": 4.44, "r2SCAN+rVV10": 5.89}, {"member": "Ru", "note": "A trial of moments didn't converge, so a lower magnetic state may have been missed. From either of two starts, a single point for PBEsol's value kept under half the moments of the state that it repeats, so it may be another magnetic state's. From either of two starts, a single point for RPBE's value kept under half the moments of the state that it repeats, so it may be another magnetic state's. r²SCAN gave the host's atoms at the faces moments of up to 0.82 μB, though the crystal isn't a magnet. It tends to overstate metals' magnetism.", "r2SCAN": 6.56, "PBEsol": 7.03, "RPBE": 5.59, "r2SCAN+rVV10": 7.39}], "agreement": {"margin": 0.03, "all methods": {"on_each_member's_sign": {"agree": 2, "disagree": 0}, "on_each_pair's_order": {"agree": 1, "disagree": 0}}, "r2SCAN against PBEsol": {"on_each_member's_sign": {"agree": 2, "disagree": 0}, "on_each_pair's_order": {"agree": 1, "disagree": 0}, "mean_difference": -0.605, "mean_absolute_difference_as_percent_of_the_mean_size": 9.3, "mean_absolute_difference_in_changes_between_members_as_percent_of_their_mean_size": 24.3}, "RPBE against PBEsol": {"on_each_member's_sign": {"agree": 2, "disagree": 0}, "on_each_pair's_order": {"agree": 1, "disagree": 0}, "mean_difference": -1.46, "mean_absolute_difference_as_percent_of_the_mean_size": 22.5, "mean_absolute_difference_in_changes_between_members_as_percent_of_their_mean_size": 3.6}, "r2SCAN+rVV10 against PBEsol": {"on_each_member's_sign": {"agree": 2, "disagree": 0}, "on_each_pair's_order": {"agree": 1, "disagree": 0}, "mean_difference": 0.165, "mean_absolute_difference_as_percent_of_the_mean_size": 3.0, "mean_absolute_difference_in_changes_between_members_as_percent_of_their_mean_size": 35.1}}}, {"quantity": "the rigid work of separation, in J/m²", "methods_and_checks": [{"for": ["Co"], "about": "The work of separation is the energy to part the crystal at a cut, per unit area, and so is the sum of the two new faces' energies. The rigid one moves the two sides apart with no atom relaxed, and the traction is its slope with the opening. PBEsol relaxed a member in VASP 6.6.1 (a patched build), and any other functional is a single point on its structures, strained to its own lattice but for HSE06 and r²SCAN+rVV10. The main method missed its check against published measurements, most of them taken from abstracts or at second hand: Griffith's toughness was off by 64% (1.3 MPa√m) at the median of 12 measured planes of metallic crystals, and too low in 9, as plastic flow adds to the real one, and the order was right in 60% of the pairs whose measurements differ by over 30%. The plane of lowest toughness was one that is seen to cleave most readily in 36 of 47 crystals."}, {"for": ["Ru"], "about": "The work of separation is the energy to part the crystal at a cut, per unit area, and so is the sum of the two new faces' energies. The rigid one moves the two sides apart with no atom relaxed, and the traction is its slope with the opening. r²SCAN relaxed a member in VASP 6.6.1 (a patched build), and any other functional is a single point on its structures, strained to its own lattice but for HSE06 and r²SCAN+rVV10. The main method missed its check against published measurements, most of them taken from abstracts or at second hand: Griffith's toughness was off by 64% (1.3 MPa√m) at the median of 12 measured planes of metallic crystals, and too low in 9, as plastic flow adds to the real one, and the order was right in 60% of the pairs whose measurements differ by over 30%. The plane of lowest toughness was one that is seen to cleave most readily in 36 of 47 crystals."}], "members": [{"member": "Co", "note": "No wider cell was searched.", "PBEsol": 6.12, "r2SCAN": 5.38, "RPBE": 4.61, "r2SCAN+rVV10": 6.11}, {"member": "Ru", "note": "A trial of moments didn't converge, so a lower magnetic state may have been missed. From either of two starts, a single point for PBEsol's value kept under half the moments of the state that it repeats, so it may be another magnetic state's. From either of two starts, a single point for RPBE's value kept under half the moments of the state that it repeats, so it may be another magnetic state's. r²SCAN gave the host's atoms at the faces moments of up to 0.82 μB, though the crystal isn't a magnet. It tends to overstate metals' magnetism.", "r2SCAN": 6.94, "PBEsol": 7.41, "RPBE": 5.93, "r2SCAN+rVV10": 7.8}], "agreement": {"margin": 0.03, "all methods": {"on_each_member's_sign": {"agree": 2, "disagree": 0}, "on_each_pair's_order": {"agree": 1, "disagree": 0}}, "r2SCAN against PBEsol": {"on_each_member's_sign": {"agree": 2, "disagree": 0}, "on_each_pair's_order": {"agree": 1, "disagree": 0}, "mean_difference": -0.605, "mean_absolute_difference_as_percent_of_the_mean_size": 8.9, "mean_absolute_difference_in_changes_between_members_as_percent_of_their_mean_size": 20.9}, "RPBE against PBEsol": {"on_each_member's_sign": {"agree": 2, "disagree": 0}, "on_each_pair's_order": {"agree": 1, "disagree": 0}, "mean_difference": -1.5, "mean_absolute_difference_as_percent_of_the_mean_size": 22.1, "mean_absolute_difference_in_changes_between_members_as_percent_of_their_mean_size": 2.3}, "r2SCAN+rVV10 against PBEsol": {"on_each_member's_sign": {"agree": 2, "disagree": 0}, "on_each_pair's_order": {"agree": 1, "disagree": 0}, "mean_difference": 0.19, "mean_absolute_difference_as_percent_of_the_mean_size": 3.0, "mean_absolute_difference_in_changes_between_members_as_percent_of_their_mean_size": 31.0}}}, {"quantity": "the peak of the rigid traction, in GPa", "methods_and_checks": [{"for": ["Co"], "about": "The work of separation is the energy to part the crystal at a cut, per unit area, and so is the sum of the two new faces' energies. The rigid one moves the two sides apart with no atom relaxed, and the traction is its slope with the opening. PBEsol relaxed a member in VASP 6.6.1 (a patched build), and any other functional is a single point on its structures, strained to its own lattice but for HSE06 and r²SCAN+rVV10. The main method missed its check against published measurements, most of them taken from abstracts or at second hand: Griffith's toughness was off by 64% (1.3 MPa√m) at the median of 12 measured planes of metallic crystals, and too low in 9, as plastic flow adds to the real one, and the order was right in 60% of the pairs whose measurements differ by over 30%. The plane of lowest toughness was one that is seen to cleave most readily in 36 of 47 crystals."}, {"for": ["Ru"], "about": "The work of separation is the energy to part the crystal at a cut, per unit area, and so is the sum of the two new faces' energies. The rigid one moves the two sides apart with no atom relaxed, and the traction is its slope with the opening. r²SCAN relaxed a member in VASP 6.6.1 (a patched build), and any other functional is a single point on its structures, strained to its own lattice but for HSE06 and r²SCAN+rVV10. The main method missed its check against published measurements, most of them taken from abstracts or at second hand: Griffith's toughness was off by 64% (1.3 MPa√m) at the median of 12 measured planes of metallic crystals, and too low in 9, as plastic flow adds to the real one, and the order was right in 60% of the pairs whose measurements differ by over 30%. The plane of lowest toughness was one that is seen to cleave most readily in 36 of 47 crystals."}], "members": [{"member": "Co", "note": "No wider cell was searched.", "PBEsol": 37.2, "r2SCAN": 33.8, "RPBE": 29.1, "r2SCAN+rVV10": 35.9}, {"member": "Ru", "note": "A trial of moments didn't converge, so a lower magnetic state may have been missed. From either of two starts, a single point for PBEsol's value kept under half the moments of the state that it repeats, so it may be another magnetic state's. From either of two starts, a single point for RPBE's value kept under half the moments of the state that it repeats, so it may be another magnetic state's. r²SCAN gave the host's atoms at the faces moments of up to 0.82 μB, though the crystal isn't a magnet. It tends to overstate metals' magnetism.", "r2SCAN": 41.2, "PBEsol": 43.7, "RPBE": 36.2, "r2SCAN+rVV10": 43.6}], "agreement": {"margin": 0.3, "all methods": {"on_each_member's_sign": {"agree": 2, "disagree": 0}, "on_each_pair's_order": {"agree": 1, "disagree": 0}}, "r2SCAN against PBEsol": {"on_each_member's_sign": {"agree": 2, "disagree": 0}, "on_each_pair's_order": {"agree": 1, "disagree": 0}, "mean_difference": -2.95, "mean_absolute_difference_as_percent_of_the_mean_size": 7.3, "mean_absolute_difference_in_changes_between_members_as_percent_of_their_mean_size": 13.8}, "RPBE against PBEsol": {"on_each_member's_sign": {"agree": 2, "disagree": 0}, "on_each_pair's_order": {"agree": 1, "disagree": 0}, "mean_difference": -7.8, "mean_absolute_difference_as_percent_of_the_mean_size": 19.3, "mean_absolute_difference_in_changes_between_members_as_percent_of_their_mean_size": 9.2}, "r2SCAN+rVV10 against PBEsol": {"on_each_member's_sign": {"agree": 2, "disagree": 0}, "on_each_pair's_order": {"agree": 1, "disagree": 0}, "mean_difference": -0.7, "mean_absolute_difference_as_percent_of_the_mean_size": 1.7, "mean_absolute_difference_in_changes_between_members_as_percent_of_their_mean_size": 18.5}}}, {"quantity": "Griffith's toughness at its least, in MPa√m", "methods_and_checks": [{"for": ["Co"], "about": "The work of separation is the energy to part the crystal at a cut, per unit area, and so is the sum of the two new faces' energies. The rigid one moves the two sides apart with no atom relaxed, and the traction is its slope with the opening. PBEsol relaxed a member in VASP 6.6.1 (a patched build), and any other functional is a single point on its structures, strained to its own lattice but for HSE06 and r²SCAN+rVV10. The main method missed its check against published measurements, most of them taken from abstracts or at second hand: Griffith's toughness was off by 64% (1.3 MPa√m) at the median of 12 measured planes of metallic crystals, and too low in 9, as plastic flow adds to the real one, and the order was right in 60% of the pairs whose measurements differ by over 30%. The plane of lowest toughness was one that is seen to cleave most readily in 36 of 47 crystals."}, {"for": ["Ru"], "about": "The work of separation is the energy to part the crystal at a cut, per unit area, and so is the sum of the two new faces' energies. The rigid one moves the two sides apart with no atom relaxed, and the traction is its slope with the opening. r²SCAN relaxed a member in VASP 6.6.1 (a patched build), and any other functional is a single point on its structures, strained to its own lattice but for HSE06 and r²SCAN+rVV10. The main method missed its check against published measurements, most of them taken from abstracts or at second hand: Griffith's toughness was off by 64% (1.3 MPa√m) at the median of 12 measured planes of metallic crystals, and too low in 9, as plastic flow adds to the real one, and the order was right in 60% of the pairs whose measurements differ by over 30%. The plane of lowest toughness was one that is seen to cleave most readily in 36 of 47 crystals."}], "members": [{"member": "Co", "note": "No wider cell was searched.", "PBEsol": 1.44}, {"member": "Ru", "note": "A trial of moments didn't converge, so a lower magnetic state may have been missed. From either of two starts, a single point for PBEsol's value kept under half the moments of the state that it repeats, so it may be another magnetic state's. From either of two starts, a single point for RPBE's value kept under half the moments of the state that it repeats, so it may be another magnetic state's. r²SCAN gave the host's atoms at the faces moments of up to 0.82 μB, though the crystal isn't a magnet. It tends to overstate metals' magnetism.", "r2SCAN": 1.92}]}]}